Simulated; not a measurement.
{"material": "amorphous Sc₀.₇Zr₀.₃O₁.₂N₀.₃ on GaN", "family": "amorphous insulators on GaN and silicon carbide", "design": {"channel": "GaN", "host": "Sc", "guest": "Zr", "share": 0.3, "nitrogen": 0.2}, "what": "one periodic stack of amorphous Sc₀.₇Zr₀.₃O₁.₂N₀.₃ and GaN(0001), with two interfaces", "formula": "Ga120Sc31Zr13H18N135O59", "method": "Quenched from the melt with the learned potential PET-MAD, and partly relaxed in r²SCAN with the channel's inner planes held. The barriers use this stack's line-up, HSE06 edges for the channel, and dielectric-dependent PBE0 edges for the vibrating glass. The channel is two mirrored halves, whose backs are capped with hydrogen and face each other across a gap.", "check_against_measurements": {"summary": "Barriers for holes were compared with 18 photoemission values from three groups, mostly of simple oxides on GaN. A change of insulator within one group's values was 0.63 eV off, against 1.03 eV for predicting no change, but among the metal oxides alone it was hardly better than predicting no change. Barriers for electrons failed the same check (1.6 eV off, no better than no change), and oxynitrides, the interface's own dipole and the other properties are unchecked.", "properties": {"barrier for holes": {"bar": "missed, with an error in a change of 0.63 eV, where 0.5 was allowed and predicting no change gives 1.03", "least_change_taken_as_resolved": "0.65 eV"}}, "failed": {"barrier for electrons": "an error in a change of 1.63 eV, against a bar of 0.50 and 1.60 for predicting no change"}}, "known_limit": "Against 12 measured cases on GaN and SiC, ten of this method's conduction edges were within about 0.8 eV, as often high as low. MgO's was about 3 eV too low, and that of an oxide of Al and Ti 1.5 eV too high. So a change in the barrier for electrons between insulators was no better than predicting none.", "caveats": ["By our own rule, a cell is partly crystallised if its cations' strongest Bragg peak is over half a perfect crystal's. Glassy ones have 0.15 to 0.4 of it, and some lie between.", "The hybrid's gaps of these glasses can miss those of real films by about 2 eV either way. Silica's is 9.9 eV against a measured 8.9 (Afanas'ev and Stesmans, 2000), and MgO's barriers on GaN are 2.3 eV for holes and 0.1 for electrons, against a measured 1.2 and 2.8 (Supardan and colleagues, 2019)."], "quench_ps": 13.8, "partly_crystallised": false, "strongest_bragg_peak_of_the_cations": 0.349, "barriers_ev": {"electrons": 0.688, "holes": 0.52}, "r2scan_gap_at_one_k_point_ev": 2.316, "largest_force_left_ev_angstrom": 0.076, "structure_from_learned_potential": {"lattice_angstrom": [[9.567, 5.524, 0.0], [-9.567, 5.524, 0.0], [0.0, 0.0, 44.459]], "sites_fractional": [["Ga", 0.9966, 0.501, 0.632], ["Ga", 0.1672, 0.8363, 0.6304], ["Ga", 0.9982, 0.002, 0.6311], ["Ga", 0.1639, 0.3341, 0.6299], ["Ga", 0.332, 0.6669, 0.6318], ["Ga", 0.3321, 0.1682, 0.6308], ["Ga", 0.5002, 0.5006, 0.6295], ["Ga", 0.6641, 0.8349, 0.6315], ["Ga", 0.4971, 0.9992, 0.6323], ["Ga", 0.6649, 0.3335, 0.6307], ["Ga", 0.8331, 0.6695, 0.6299], ["Ga", 0.8313, 0.167, 0.6309], ["N", 0.1642, 0.6672, 0.6172], ["N", 0.3327, 0.0009, 0.6164], ["N", 0.1646, 0.1678, 0.6169], ["N", 0.3311, 0.5002, 0.6162], ["N", 0.4975, 0.8335, 0.6167], ["N", 0.4994, 0.3329, 0.6164], ["N", 0.6668, 0.67, 0.6168], ["N", 0.8316, 0.0013, 0.6167], ["N", 0.6647, 0.1661, 0.6171], ["N", 0.8312, 0.501, 0.6165], ["N", 0.0007, 0.8363, 0.6166], ["N", 0.9968, 0.3343, 0.6169], ["Ga", 0.1666, 0.6667, 0.573], ["Ga", 0.3337, 1.0, 0.5727], ["Ga", 0.1665, 0.1667, 0.5727], ["Ga", 0.3329, 0.5004, 0.5725], ["Ga", 0.4996, 0.8335, 0.573], ["Ga", 0.5, 0.333, 0.5725], ["Ga", 0.6668, 0.6675, 0.5726], ["Ga", 0.833, 0.0001, 0.5728], ["Ga", 0.6662, 0.1663, 0.5729], ["Ga", 0.8333, 0.4999, 0.5727], ["Ga", 0.0006, 0.8339, 0.5726], ["Ga", 0.9993, 0.3335, 0.5728], ["N", 0.0, 0.5, 0.5583], ["N", 0.1667, 0.8333, 0.5583], ["N", 0.0, 0.0, 0.5583], ["N", 0.1667, 0.3333, 0.5583], ["N", 0.3333, 0.6667, 0.5583], ["N", 0.3333, 0.1667, 0.5583], ["N", 0.5, 0.5, 0.5583], ["N", 0.6667, 0.8333, 0.5583], ["N", 0.5, 0.0, 0.5583], ["N", 0.6667, 0.3333, 0.5583], ["N", 0.8333, 0.6667, 0.5583], ["N", 0.8333, 0.1667, 0.5583], ["Ga", 0.0, 0.5, 0.5143], ["Ga", 0.1667, 0.8333, 0.5143], ["Ga", 0.0, 0.0, 0.5143], ["Ga", 0.1667, 0.3333, 0.5143], ["Ga", 0.3333, 0.6667, 0.5143], ["Ga", 0.3333, 0.1667, 0.5143], ["Ga", 0.5, 0.5, 0.5143], ["Ga", 0.6667, 0.8333, 0.5143], ["Ga", 0.5, 0.0, 0.5143], ["Ga", 0.6667, 0.3333, 0.5143], ["Ga", 0.8333, 0.6667, 0.5143], ["Ga", 0.8333, 0.1667, 0.5143], ["N", 0.1667, 0.6667, 0.4999], ["N", 0.3333, 1.0, 0.4999], ["N", 0.1667, 0.1667, 0.4999], ["N", 0.3333, 0.5, 0.4999], ["N", 0.5, 0.8333, 0.4999], ["N", 0.5, 0.3333, 0.4999], ["N", 0.6667, 0.6667, 0.4999], ["N", 0.8333, 1.0, 0.4999], ["N", 0.6667, 0.1667, 0.4999], ["N", 0.8333, 0.5, 0.4999], ["N", 0.0, 0.8333, 0.4999], ["N", 1.0, 0.3333, 0.4999], ["Ga", 0.1667, 0.6667, 0.4558], ["Ga", 0.3333, 1.0, 0.4558], ["Ga", 0.1667, 0.1667, 0.4558], ["Ga", 0.3333, 0.5, 0.4558], ["Ga", 0.5, 0.8333, 0.4558], ["Ga", 0.5, 0.3333, 0.4558], ["Ga", 0.6667, 0.6667, 0.4558], ["Ga", 0.8333, 1.0, 0.4558], ["Ga", 0.6667, 0.1667, 0.4558], ["Ga", 0.8333, 0.5, 0.4558], ["Ga", 0.0, 0.8333, 0.4558], ["Ga", 1.0, 0.3333, 0.4558], ["N", 0.0, 0.5, 0.4414], ["N", 0.1667, 0.8333, 0.4414], ["N", 0.0, 0.0, 0.4414], ["N", 0.1667, 0.3333, 0.4414], ["N", 0.3333, 0.6667, 0.4414], ["N", 0.3333, 0.1667, 0.4414], ["N", 0.5, 0.5, 0.4414], ["N", 0.6667, 0.8333, 0.4414], ["N", 0.5, 0.0, 0.4414], ["N", 0.6667, 0.3333, 0.4414], ["N", 0.8333, 0.6667, 0.4414], ["N", 0.8333, 0.1667, 0.4414], ["Ga", 0.0, 0.5, 0.3974], ["Ga", 0.1667, 0.8333, 0.3974], ["Ga", 0.0, 0.0, 0.3974], ["Ga", 0.1667, 0.3333, 0.3974], ["Ga", 0.3333, 0.6667, 0.3974], ["Ga", 0.3333, 0.1667, 0.3974], ["Ga", 0.5, 0.5, 0.3974], ["Ga", 0.6667, 0.8333, 0.3974], ["Ga", 0.5, 0.0, 0.3974], ["Ga", 0.6667, 0.3333, 0.3974], ["Ga", 0.8333, 0.6667, 0.3974], ["Ga", 0.8333, 0.1667, 0.3974], ["N", 0.1667, 0.6667, 0.383], ["N", 0.3333, 1.0, 0.383], ["N", 0.1667, 0.1667, 0.383], ["N", 0.3333, 0.5, 0.383], ["N", 0.5, 0.8333, 0.383], ["N", 0.5, 0.3333, 0.383], ["N", 0.6667, 0.6667, 0.383], ["N", 0.8333, 1.0, 0.383], ["N", 0.6667, 0.1667, 0.383], ["N", 0.8333, 0.5, 0.383], ["N", 0.0, 0.8333, 0.383], ["N", 1.0, 0.3333, 0.383], ["H", 0.3333, 1.0, 0.3601], ["H", 0.1667, 0.1667, 0.3601], ["H", 0.3333, 0.5, 0.3601], ["H", 0.5, 0.8333, 0.3601], ["H", 0.6667, 0.6667, 0.3601], ["H", 0.6667, 0.1667, 0.3601], ["H", 0.8333, 0.5, 0.3601], ["H", 0.0, 0.8333, 0.3601], ["H", 1.0, 0.3333, 0.3601], ["Ga", 0.0046, 0.5017, 0.9994], ["Ga", 0.174, 0.8376, 0.9989], ["Ga", 0.0045, 0.0, 0.0], ["Ga", 0.1719, 0.3358, 0.9994], ["Ga", 0.3395, 0.6674, 0.9995], ["Ga", 0.3384, 0.1685, 0.0005], ["Ga", 0.5058, 0.5009, 0.0006], ["Ga", 0.6692, 0.8329, 0.9996], ["Ga", 0.5058, 0.0016, 0.998], ["Ga", 0.6712, 0.3302, 0.0009], ["Ga", 0.8416, 0.6709, 0.0013], ["Ga", 0.8389, 0.1679, 0.9998], ["N", 0.1724, 0.6698, 0.0132], ["N", 0.3391, 0.0013, 0.0139], ["N", 0.1698, 0.1672, 0.0142], ["N", 0.3378, 0.5019, 0.0147], ["N", 0.5032, 0.8345, 0.0139], ["N", 0.5046, 0.3324, 0.0148], ["N", 0.6733, 0.6699, 0.0147], ["N", 0.8378, 0.0003, 0.0137], ["N", 0.6714, 0.1644, 0.0145], ["N", 0.838, 0.5008, 0.0143], ["N", 0.0084, 0.8369, 0.0143], ["N", 0.004, 0.3349, 0.0142], ["Ga", 0.1676, 0.6673, 0.0578], ["Ga", 0.3343, 0.9999, 0.058], ["Ga", 0.1671, 0.1669, 0.0582], ["Ga", 0.3338, 0.5004, 0.0583], ["Ga", 0.5003, 0.8336, 0.058], ["Ga", 0.5004, 0.3331, 0.0586], ["Ga", 0.6674, 0.6673, 0.0585], ["Ga", 0.8338, 0.0001, 0.0581], ["Ga", 0.667, 0.1659, 0.0583], ["Ga", 0.8341, 0.4999, 0.0584], ["Ga", 0.0016, 0.8341, 0.0585], ["Ga", 0.0006, 0.3336, 0.0581], ["N", 0.0, 0.5, 0.0728], ["N", 0.1667, 0.8333, 0.0728], ["N", 0.0, 0.0, 0.0728], ["N", 0.1667, 0.3333, 0.0728], ["N", 0.3333, 0.6667, 0.0728], ["N", 0.3333, 0.1667, 0.0728], ["N", 0.5, 0.5, 0.0728], ["N", 0.6667, 0.8333, 0.0728], ["N", 0.5, 0.0, 0.0728], ["N", 0.6667, 0.3333, 0.0728], ["N", 0.8333, 0.6667, 0.0728], ["N", 0.8333, 0.1667, 0.0728], ["Ga", 0.0, 0.5, 0.1168], ["Ga", 0.1667, 0.8333, 0.1168], ["Ga", 0.0, 0.0, 0.1168], ["Ga", 0.1667, 0.3333, 0.1168], ["Ga", 0.3333, 0.6667, 0.1168], ["Ga", 0.3333, 0.1667, 0.1168], ["Ga", 0.5, 0.5, 0.1168], ["Ga", 0.6667, 0.8333, 0.1168], ["Ga", 0.5, 0.0, 0.1168], ["Ga", 0.6667, 0.3333, 0.1168], ["Ga", 0.8333, 0.6667, 0.1168], ["Ga", 0.8333, 0.1667, 0.1168], ["N", 0.1667, 0.6667, 0.1312], ["N", 0.3333, 1.0, 0.1312], ["N", 0.1667, 0.1667, 0.1312], ["N", 0.3333, 0.5, 0.1312], ["N", 0.5, 0.8333, 0.1312], ["N", 0.5, 0.3333, 0.1312], ["N", 0.6667, 0.6667, 0.1312], ["N", 0.8333, 1.0, 0.1312], ["N", 0.6667, 0.1667, 0.1312], ["N", 0.8333, 0.5, 0.1312], ["N", 0.0, 0.8333, 0.1312], ["N", 1.0, 0.3333, 0.1312], ["Ga", 0.1667, 0.6667, 0.1753], ["Ga", 0.3333, 1.0, 0.1753], ["Ga", 0.1667, 0.1667, 0.1753], ["Ga", 0.3333, 0.5, 0.1753], ["Ga", 0.5, 0.8333, 0.1753], ["Ga", 0.5, 0.3333, 0.1753], ["Ga", 0.6667, 0.6667, 0.1753], ["Ga", 0.8333, 1.0, 0.1753], ["Ga", 0.6667, 0.1667, 0.1753], ["Ga", 0.8333, 0.5, 0.1753], ["Ga", 0.0, 0.8333, 0.1753], ["Ga", 1.0, 0.3333, 0.1753], ["N", 0.0, 0.5, 0.1897], ["N", 0.1667, 0.8333, 0.1897], ["N", 0.0, 0.0, 0.1897], ["N", 0.1667, 0.3333, 0.1897], ["N", 0.3333, 0.6667, 0.1897], ["N", 0.3333, 0.1667, 0.1897], ["N", 0.5, 0.5, 0.1897], ["N", 0.6667, 0.8333, 0.1897], ["N", 0.5, 0.0, 0.1897], ["N", 0.6667, 0.3333, 0.1897], ["N", 0.8333, 0.6667, 0.1897], ["N", 0.8333, 0.1667, 0.1897], ["Ga", 0.0, 0.5, 0.2337], ["Ga", 0.1667, 0.8333, 0.2337], ["Ga", 0.0, 0.0, 0.2337], ["Ga", 0.1667, 0.3333, 0.2337], ["Ga", 0.3333, 0.6667, 0.2337], ["Ga", 0.3333, 0.1667, 0.2337], ["Ga", 0.5, 0.5, 0.2337], ["Ga", 0.6667, 0.8333, 0.2337], ["Ga", 0.5, 0.0, 0.2337], ["Ga", 0.6667, 0.3333, 0.2337], ["Ga", 0.8333, 0.6667, 0.2337], ["Ga", 0.8333, 0.1667, 0.2337], ["N", 0.1667, 0.6667, 0.2481], ["N", 0.3333, 1.0, 0.2481], ["N", 0.1667, 0.1667, 0.2481], ["N", 0.3333, 0.5, 0.2481], ["N", 0.5, 0.8333, 0.2481], ["N", 0.5, 0.3333, 0.2481], ["N", 0.6667, 0.6667, 0.2481], ["N", 0.8333, 1.0, 0.2481], ["N", 0.6667, 0.1667, 0.2481], ["N", 0.8333, 0.5, 0.2481], ["N", 0.0, 0.8333, 0.2481], ["N", 1.0, 0.3333, 0.2481], ["H", 0.3333, 1.0, 0.271], ["H", 0.1667, 0.1667, 0.271], ["H", 0.3333, 0.5, 0.271], ["H", 0.5, 0.8333, 0.271], ["H", 0.6667, 0.6667, 0.271], ["H", 0.6667, 0.1667, 0.271], ["H", 0.8333, 0.5, 0.271], ["H", 0.0, 0.8333, 0.271], ["H", 1.0, 0.3333, 0.271], ["O", 0.9775, 0.9871, 0.6726], ["N", 0.493, 0.0026, 0.6751], ["Zr", 0.6548, 0.8345, 0.8137], ["Sc", 0.3876, 0.0911, 0.8207], ["O", 0.4801, 0.6485, 0.9003], ["Sc", 0.9783, 0.5047, 0.8702], ["O", 0.8591, 0.6747, 0.9595], ["O", 0.1866, 0.6286, 0.8523], ["Sc", 0.8299, 0.9836, 0.9327], ["O", 0.7998, 0.8029, 0.8358], ["O", 0.6846, 0.3294, 0.9591], ["O", 0.6104, 0.5307, 0.8434], ["Sc", 0.9901, 0.8159, 0.93], ["O", 0.8482, 0.1713, 0.957], ["Sc", 0.9983, 0.8461, 0.6975], ["O", 0.1123, 0.1557, 0.7867], ["Sc", 0.3081, 0.5606, 0.8706], ["O", 0.9775, 0.8077, 0.7854], ["Sc", 0.5162, 0.846, 0.9315], ["O", 0.1769, 0.0087, 0.8366], ["Sc", 0.8238, 0.1319, 0.7624], ["O", 0.7934, 0.4501, 0.847], ["O", 0.0496, 0.6932, 0.9028], ["O", 0.4895, 0.4932, 0.6703], ["O", 0.4606, 0.6842, 0.8366], ["N", 0.5088, 0.009, 0.9551], ["O", 0.1709, 0.6661, 0.782], ["Sc", 0.8216, 0.7041, 0.7544], ["O", 0.4656, 0.6424, 0.7269], ["O", 0.3494, 0.6691, 0.9556], ["O", 0.2536, 0.3905, 0.8429], ["N", 0.9893, 0.6704, 0.7283], ["Zr", 0.0044, 0.3422, 0.6998], ["O", 0.8152, 0.4757, 0.7857], ["Sc", 0.1562, 0.1703, 0.7433], ["Sc", 0.9931, 0.9718, 0.812], ["Sc", 0.0168, 0.3442, 0.934], ["O", 0.4809, 0.8214, 0.7845], ["N", 0.5156, 0.5012, 0.9587], ["O", 0.5121, 0.1579, 0.7279], ["Sc", 0.8261, 0.9869, 0.6989], ["O", 0.8374, 0.8305, 0.9068], ["Zr", 0.1719, 0.846, 0.868], ["N", 0.1457, 0.5041, 0.7276], ["O", 0.863, 0.3149, 0.9014], ["O", 0.3547, 0.5097, 0.7831], ["Sc", 0.4957, 0.5041, 0.7547], ["Sc", 0.4354, 0.4514, 0.819], ["O", 0.002, 0.9893, 0.9566], ["Sc", 0.6887, 0.1812, 0.9319], ["Zr", 0.8202, 0.5111, 0.6977], ["Sc", 0.3245, 0.6478, 0.7568], ["O", 0.8193, 0.9815, 0.7887], ["N", 0.6629, 0.1674, 0.7797], ["Sc", 0.0789, 0.2957, 0.8161], ["Sc", 0.1676, 0.1653, 0.936], ["O", 0.6816, 0.3371, 0.6729], ["N", 0.6857, 0.0133, 0.9041], ["Sc", 0.6887, 0.502, 0.9435], ["Zr", 0.6369, 0.3199, 0.7598], ["O", 0.6596, 0.6594, 0.7834], ["Sc", 0.8208, 0.6289, 0.8226], ["Zr", 0.5998, 0.3564, 0.869], ["O", 0.301, 0.319, 0.9032], ["Zr", 0.3415, 0.0274, 0.6989], ["Zr", 0.358, 0.024, 0.9306], ["Sc", 0.6745, 0.6787, 0.8829], ["N", 0.3295, 0.663, 0.6746], ["O", 0.8506, 0.6733, 0.6719], ["Zr", 0.3441, 0.4873, 0.6944], ["N", 0.184, 0.0109, 0.899], ["O", 0.6937, 0.9965, 0.8432], ["O", 0.5969, 0.1876, 0.8421], ["N", 0.9442, 0.3205, 0.8445], ["Zr", 0.2051, 0.1706, 0.8689], ["O", 0.0289, 0.508, 0.9576], ["Sc", 0.6623, 0.1652, 0.6961], ["O", 0.3482, 0.8533, 0.9047], ["O", 0.1715, 0.5072, 0.9064], ["O", 0.3331, 0.9884, 0.781], ["O", 0.1681, 0.8439, 0.6742], ["O", 0.8265, 0.3435, 0.7267], ["O", 0.6637, 0.854, 0.6731], ["O", 0.324, 0.3476, 0.7293], ["O", 0.9594, 0.3212, 0.7829], ["O", 0.9743, 0.1645, 0.7275], ["O", 0.834, 0.1683, 0.6745], ["O", 0.6681, 0.8497, 0.9579], ["Zr", 0.3628, 0.4905, 0.935], ["O", 0.6786, 0.5038, 0.7329], ["Sc", 0.4976, 0.8302, 0.6976], ["Sc", 0.5408, 0.0133, 0.8697], ["N", 0.3604, 0.9179, 0.8431], ["O", 0.669, 0.0096, 0.7264], ["O", 0.165, 0.9926, 0.7286], ["O", 0.9986, 0.7087, 0.8452], ["N", 0.1796, 0.3359, 0.9569], ["Sc", 0.3211, 0.747, 0.8192], ["Sc", 0.1769, 0.6694, 0.9332], ["Sc", 0.4955, 0.987, 0.7594], ["O", 0.4978, 0.3498, 0.7836], ["O", 0.3206, 0.1487, 0.9584], ["O", 0.3238, 0.1522, 0.6717], ["O", 0.8516, 0.848, 0.7245], ["N", 0.6791, 0.5112, 0.8992], ["N", 0.3288, 0.8303, 0.7283], ["Sc", 0.9941, 0.5017, 0.7608], ["O", 0.0172, 0.1211, 0.8454], ["N", 0.9902, 0.4989, 0.6752], ["Zr", 0.1686, 0.672, 0.6987], ["O", 0.3995, 0.262, 0.8465], ["Sc", 0.1581, 0.8368, 0.7607], ["Zr", 0.8666, 0.1483, 0.8728], ["Sc", 0.7866, 0.3017, 0.817], ["O", 0.1558, 0.3433, 0.6727], ["O", 0.1786, 0.8417, 0.9554], ["O", 0.5243, 0.1647, 0.9008], ["O", 0.0041, 0.1583, 0.9063]]}, "structure_after_r2scan": {"lattice_angstrom": [[9.567, 5.524, 0.0], [-9.567, 5.524, 0.0], [0.0, 0.0, 44.459]], "sites_fractional": [["Ga", 0.9956, 0.5003, 0.6326], ["Ga", 0.1662, 0.8359, 0.6306], ["Ga", 0.9972, 0.0014, 0.6313], ["Ga", 0.1632, 0.3336, 0.6302], ["Ga", 0.3312, 0.6662, 0.6323], ["Ga", 0.3312, 0.1677, 0.6311], ["Ga", 0.4994, 0.4998, 0.6301], ["Ga", 0.6631, 0.8342, 0.6317], ["Ga", 0.496, 0.9986, 0.6327], ["Ga", 0.6641, 0.3331, 0.6309], ["Ga", 0.8323, 0.6687, 0.6301], ["Ga", 0.8305, 0.1662, 0.6311], ["N", 0.1635, 0.6669, 0.6174], ["N", 0.3317, 0.0007, 0.6165], ["N", 0.1637, 0.1674, 0.617], ["N", 0.3306, 0.4995, 0.6164], ["N", 0.4969, 0.8331, 0.6169], ["N", 0.4987, 0.3325, 0.6165], ["N", 0.666, 0.6692, 0.617], ["N", 0.8307, 0.0007, 0.6168], ["N", 0.6642, 0.1659, 0.6172], ["N", 0.8305, 0.5005, 0.6166], ["N", 0.9997, 0.8358, 0.6168], ["N", 0.9963, 0.3338, 0.617], ["Ga", 0.1664, 0.6666, 0.5732], ["Ga", 0.3336, 0.0, 0.5728], ["Ga", 0.1664, 0.1667, 0.5729], ["Ga", 0.333, 0.5004, 0.5727], ["Ga", 0.4994, 0.8334, 0.5732], ["Ga", 0.5, 0.333, 0.5727], ["Ga", 0.6667, 0.6675, 0.5728], ["Ga", 0.8328, 0.0001, 0.5729], ["Ga", 0.666, 0.1662, 0.5731], ["Ga", 0.8332, 0.4999, 0.5728], ["Ga", 0.0004, 0.8339, 0.5727], ["Ga", 0.9993, 0.3336, 0.5729], ["N", 0.0, 0.5, 0.5583], ["N", 0.1667, 0.8333, 0.5583], ["N", 0.0, 0.0, 0.5583], ["N", 0.1667, 0.3333, 0.5583], ["N", 0.3333, 0.6667, 0.5583], ["N", 0.3333, 0.1667, 0.5583], ["N", 0.5, 0.5, 0.5583], ["N", 0.6667, 0.8333, 0.5583], ["N", 0.5, 0.0, 0.5583], ["N", 0.6667, 0.3333, 0.5583], ["N", 0.8333, 0.6667, 0.5583], ["N", 0.8333, 0.1667, 0.5583], ["Ga", 0.0, 0.5, 0.5143], ["Ga", 0.1667, 0.8333, 0.5143], ["Ga", 0.0, 0.0, 0.5143], ["Ga", 0.1667, 0.3333, 0.5143], ["Ga", 0.3333, 0.6667, 0.5143], ["Ga", 0.3333, 0.1667, 0.5143], ["Ga", 0.5, 0.5, 0.5143], ["Ga", 0.6667, 0.8333, 0.5143], ["Ga", 0.5, 0.0, 0.5143], ["Ga", 0.6667, 0.3333, 0.5143], ["Ga", 0.8333, 0.6667, 0.5143], ["Ga", 0.8333, 0.1667, 0.5143], ["N", 0.1667, 0.6667, 0.4999], ["N", 0.3333, 1.0, 0.4999], ["N", 0.1667, 0.1667, 0.4999], ["N", 0.3333, 0.5, 0.4999], ["N", 0.5, 0.8333, 0.4999], ["N", 0.5, 0.3333, 0.4999], ["N", 0.6667, 0.6667, 0.4999], ["N", 0.8333, 1.0, 0.4999], ["N", 0.6667, 0.1667, 0.4999], ["N", 0.8333, 0.5, 0.4999], ["N", 0.0, 0.8333, 0.4999], ["N", 1.0, 0.3333, 0.4999], ["Ga", 0.1667, 0.6667, 0.4558], ["Ga", 0.3333, 1.0, 0.4558], ["Ga", 0.1667, 0.1667, 0.4558], ["Ga", 0.3333, 0.5, 0.4558], ["Ga", 0.5, 0.8333, 0.4558], ["Ga", 0.5, 0.3333, 0.4558], ["Ga", 0.6667, 0.6667, 0.4558], ["Ga", 0.8333, 1.0, 0.4558], ["Ga", 0.6667, 0.1667, 0.4558], ["Ga", 0.8333, 0.5, 0.4558], ["Ga", 0.0, 0.8333, 0.4558], ["Ga", 1.0, 0.3333, 0.4558], ["N", 0.0, 0.5, 0.4414], ["N", 0.1667, 0.8333, 0.4414], ["N", 0.0, 0.0, 0.4414], ["N", 0.1667, 0.3333, 0.4414], ["N", 0.3333, 0.6667, 0.4414], ["N", 0.3333, 0.1667, 0.4414], ["N", 0.5, 0.5, 0.4414], ["N", 0.6667, 0.8333, 0.4414], ["N", 0.5, 0.0, 0.4414], ["N", 0.6667, 0.3333, 0.4414], ["N", 0.8333, 0.6667, 0.4414], ["N", 0.8333, 0.1667, 0.4414], ["Ga", 0.0, 0.5, 0.3974], ["Ga", 0.1667, 0.8333, 0.3974], ["Ga", 0.0, 0.0, 0.3974], ["Ga", 0.1667, 0.3333, 0.3974], ["Ga", 0.3333, 0.6667, 0.3974], ["Ga", 0.3333, 0.1667, 0.3974], ["Ga", 0.5, 0.5, 0.3974], ["Ga", 0.6667, 0.8333, 0.3974], ["Ga", 0.5, 0.0, 0.3974], ["Ga", 0.6667, 0.3333, 0.3974], ["Ga", 0.8333, 0.6667, 0.3974], ["Ga", 0.8333, 0.1667, 0.3974], ["N", 0.1667, 0.6667, 0.383], ["N", 0.3333, 1.0, 0.383], ["N", 0.1667, 0.1667, 0.383], ["N", 0.3333, 0.5, 0.383], ["N", 0.5, 0.8333, 0.383], ["N", 0.5, 0.3333, 0.383], ["N", 0.6667, 0.6667, 0.383], ["N", 0.8333, 1.0, 0.383], ["N", 0.6667, 0.1667, 0.383], ["N", 0.8333, 0.5, 0.383], ["N", 0.0, 0.8333, 0.383], ["N", 1.0, 0.3333, 0.383], ["H", 0.3333, 1.0, 0.3601], ["H", 0.1667, 0.1667, 0.3601], ["H", 0.3333, 0.5, 0.3601], ["H", 0.5, 0.8333, 0.3601], ["H", 0.6667, 0.6667, 0.3601], ["H", 0.6667, 0.1667, 0.3601], ["H", 0.8333, 0.5, 0.3601], ["H", 0.0, 0.8333, 0.3601], ["H", 1.0, 0.3333, 0.3601], ["Ga", 0.002, 0.4998, 0.9994], ["Ga", 0.1707, 0.8352, 0.9989], ["Ga", 0.0009, 0.9977, 0.0001], ["Ga", 0.1694, 0.3342, 0.9992], ["Ga", 0.3367, 0.6654, 0.9992], ["Ga", 0.3353, 0.1659, 0.0005], ["Ga", 0.5024, 0.4991, 0.0006], ["Ga", 0.6662, 0.8316, 0.9997], ["Ga", 0.5025, 0.9999, 0.9978], ["Ga", 0.6686, 0.3289, 0.0008], ["Ga", 0.8385, 0.6687, 0.0012], ["Ga", 0.8361, 0.1664, 0.9996], ["N", 0.1699, 0.668, 0.0132], ["N", 0.336, 0.9992, 0.0141], ["N", 0.1672, 0.1653, 0.0141], ["N", 0.3351, 0.5004, 0.0147], ["N", 0.5003, 0.8327, 0.0139], ["N", 0.5019, 0.3304, 0.0148], ["N", 0.6709, 0.6685, 0.0147], ["N", 0.8351, 0.9991, 0.0138], ["N", 0.669, 0.1633, 0.0144], ["N", 0.8357, 0.4993, 0.0144], ["N", 0.0054, 0.8347, 0.0144], ["N", 0.0016, 0.3332, 0.0142], ["Ga", 0.1674, 0.6671, 0.0577], ["Ga", 0.3339, 0.9997, 0.0579], ["Ga", 0.1668, 0.1668, 0.0581], ["Ga", 0.3333, 0.5002, 0.0583], ["Ga", 0.4998, 0.8335, 0.0578], ["Ga", 0.5001, 0.3328, 0.0585], ["Ga", 0.6671, 0.6672, 0.0584], ["Ga", 0.8335, 1.0, 0.058], ["Ga", 0.6667, 0.1656, 0.0582], ["Ga", 0.8338, 0.4997, 0.0583], ["Ga", 0.0012, 0.8338, 0.0584], ["Ga", 0.0002, 0.3333, 0.058], ["N", 0.0, 0.5, 0.0728], ["N", 0.1667, 0.8333, 0.0728], ["N", 0.0, 0.0, 0.0728], ["N", 0.1667, 0.3333, 0.0728], ["N", 0.3333, 0.6667, 0.0728], ["N", 0.3333, 0.1667, 0.0728], ["N", 0.5, 0.5, 0.0728], ["N", 0.6667, 0.8333, 0.0728], ["N", 0.5, 0.0, 0.0728], ["N", 0.6667, 0.3333, 0.0728], ["N", 0.8333, 0.6667, 0.0728], ["N", 0.8333, 0.1667, 0.0728], ["Ga", 0.0, 0.5, 0.1168], ["Ga", 0.1667, 0.8333, 0.1168], ["Ga", 0.0, 0.0, 0.1168], ["Ga", 0.1667, 0.3333, 0.1168], ["Ga", 0.3333, 0.6667, 0.1168], ["Ga", 0.3333, 0.1667, 0.1168], ["Ga", 0.5, 0.5, 0.1168], ["Ga", 0.6667, 0.8333, 0.1168], ["Ga", 0.5, 0.0, 0.1168], ["Ga", 0.6667, 0.3333, 0.1168], ["Ga", 0.8333, 0.6667, 0.1168], ["Ga", 0.8333, 0.1667, 0.1168], ["N", 0.1667, 0.6667, 0.1312], ["N", 0.3333, 1.0, 0.1312], ["N", 0.1667, 0.1667, 0.1312], ["N", 0.3333, 0.5, 0.1312], ["N", 0.5, 0.8333, 0.1312], ["N", 0.5, 0.3333, 0.1312], ["N", 0.6667, 0.6667, 0.1312], ["N", 0.8333, 1.0, 0.1312], ["N", 0.6667, 0.1667, 0.1312], ["N", 0.8333, 0.5, 0.1312], ["N", 0.0, 0.8333, 0.1312], ["N", 1.0, 0.3333, 0.1312], ["Ga", 0.1667, 0.6667, 0.1753], ["Ga", 0.3333, 1.0, 0.1753], ["Ga", 0.1667, 0.1667, 0.1753], ["Ga", 0.3333, 0.5, 0.1753], ["Ga", 0.5, 0.8333, 0.1753], ["Ga", 0.5, 0.3333, 0.1753], ["Ga", 0.6667, 0.6667, 0.1753], ["Ga", 0.8333, 1.0, 0.1753], ["Ga", 0.6667, 0.1667, 0.1753], ["Ga", 0.8333, 0.5, 0.1753], ["Ga", 0.0, 0.8333, 0.1753], ["Ga", 1.0, 0.3333, 0.1753], ["N", 0.0, 0.5, 0.1897], ["N", 0.1667, 0.8333, 0.1897], ["N", 0.0, 0.0, 0.1897], ["N", 0.1667, 0.3333, 0.1897], ["N", 0.3333, 0.6667, 0.1897], ["N", 0.3333, 0.1667, 0.1897], ["N", 0.5, 0.5, 0.1897], ["N", 0.6667, 0.8333, 0.1897], ["N", 0.5, 0.0, 0.1897], ["N", 0.6667, 0.3333, 0.1897], ["N", 0.8333, 0.6667, 0.1897], ["N", 0.8333, 0.1667, 0.1897], ["Ga", 0.0, 0.5, 0.2337], ["Ga", 0.1667, 0.8333, 0.2337], ["Ga", 0.0, 0.0, 0.2337], ["Ga", 0.1667, 0.3333, 0.2337], ["Ga", 0.3333, 0.6667, 0.2337], ["Ga", 0.3333, 0.1667, 0.2337], ["Ga", 0.5, 0.5, 0.2337], ["Ga", 0.6667, 0.8333, 0.2337], ["Ga", 0.5, 0.0, 0.2337], ["Ga", 0.6667, 0.3333, 0.2337], ["Ga", 0.8333, 0.6667, 0.2337], ["Ga", 0.8333, 0.1667, 0.2337], ["N", 0.1667, 0.6667, 0.2481], ["N", 0.3333, 1.0, 0.2481], ["N", 0.1667, 0.1667, 0.2481], ["N", 0.3333, 0.5, 0.2481], ["N", 0.5, 0.8333, 0.2481], ["N", 0.5, 0.3333, 0.2481], ["N", 0.6667, 0.6667, 0.2481], ["N", 0.8333, 1.0, 0.2481], ["N", 0.6667, 0.1667, 0.2481], ["N", 0.8333, 0.5, 0.2481], ["N", 0.0, 0.8333, 0.2481], ["N", 1.0, 0.3333, 0.2481], ["H", 0.3333, 1.0, 0.271], ["H", 0.1667, 0.1667, 0.271], ["H", 0.3333, 0.5, 0.271], ["H", 0.5, 0.8333, 0.271], ["H", 0.6667, 0.6667, 0.271], ["H", 0.6667, 0.1667, 0.271], ["H", 0.8333, 0.5, 0.271], ["H", 0.0, 0.8333, 0.271], ["H", 1.0, 0.3333, 0.271], ["O", 0.9756, 0.9865, 0.6726], ["N", 0.4903, 0.0004, 0.6754], ["Zr", 0.6445, 0.8309, 0.8138], ["Sc", 0.3743, 0.0844, 0.821], ["O", 0.4709, 0.6447, 0.9001], ["Sc", 0.966, 0.4995, 0.87], ["O", 0.8525, 0.6697, 0.9596], ["O", 0.1759, 0.6316, 0.8525], ["Sc", 0.8226, 0.9787, 0.9326], ["O", 0.7871, 0.7963, 0.8362], ["O", 0.679, 0.3275, 0.9592], ["O", 0.5942, 0.5226, 0.8433], ["Sc", 0.9823, 0.8115, 0.9296], ["O", 0.8427, 0.1692, 0.9571], ["Sc", 0.9958, 0.845, 0.6975], ["O", 0.108, 0.1524, 0.7871], ["Sc", 0.3001, 0.5637, 0.8698], ["O", 0.9719, 0.8052, 0.7853], ["Sc", 0.5088, 0.841, 0.9314], ["O", 0.1619, 0.9999, 0.8373], ["Sc", 0.818, 0.1285, 0.7623], ["O", 0.779, 0.4428, 0.8475], ["O", 0.0396, 0.6864, 0.9032], ["O", 0.4879, 0.4917, 0.6709], ["O", 0.4532, 0.6957, 0.8379], ["N", 0.5017, 0.0052, 0.9552], ["O", 0.1626, 0.6603, 0.782], ["Sc", 0.8177, 0.7033, 0.7544], ["O", 0.4603, 0.639, 0.7272], ["O", 0.3436, 0.6638, 0.9559], ["O", 0.2447, 0.3906, 0.843], ["N", 0.9837, 0.6685, 0.7285], ["Zr", 0.001, 0.3398, 0.6999], ["O", 0.8066, 0.4698, 0.786], ["Sc", 0.1507, 0.1669, 0.7437], ["Sc", 0.9822, 0.9664, 0.8119], ["Sc", 0.0111, 0.3407, 0.9336], ["O", 0.4741, 0.8176, 0.7844], ["N", 0.5081, 0.4967, 0.9591], ["O", 0.5069, 0.154, 0.7277], ["Sc", 0.8236, 0.9854, 0.6989], ["O", 0.8259, 0.822, 0.9073], ["Zr", 0.1571, 0.8361, 0.8676], ["N", 0.1413, 0.5014, 0.7278], ["O", 0.8547, 0.3096, 0.9016], ["O", 0.3521, 0.5076, 0.7837], ["Sc", 0.4928, 0.5031, 0.7551], ["Sc", 0.4203, 0.4327, 0.8188], ["O", 0.9937, 0.985, 0.9571], ["Sc", 0.6816, 0.1778, 0.9318], ["Zr", 0.815, 0.5095, 0.6979], ["Sc", 0.3185, 0.6434, 0.7571], ["O", 0.8121, 0.9796, 0.7892], ["N", 0.6554, 0.1633, 0.7795], ["Sc", 0.07, 0.2923, 0.8165], ["Sc", 0.1608, 0.1592, 0.9367], ["O", 0.6787, 0.3351, 0.673], ["N", 0.6785, 0.0089, 0.9044], ["Sc", 0.6813, 0.4987, 0.9434], ["Zr", 0.6306, 0.3155, 0.7595], ["O", 0.6569, 0.6574, 0.7837], ["Sc", 0.8041, 0.6201, 0.8223], ["Zr", 0.5847, 0.3489, 0.8691], ["O", 0.2923, 0.3076, 0.9036], ["Zr", 0.3377, 0.0257, 0.6989], ["Zr", 0.3502, 0.0174, 0.9303], ["Sc", 0.6638, 0.6745, 0.8824], ["N", 0.3267, 0.6605, 0.675], ["O", 0.8475, 0.6713, 0.6721], ["Zr", 0.3409, 0.4838, 0.6947], ["N", 0.17, 0.0004, 0.9001], ["O", 0.6875, 0.9968, 0.843], ["O", 0.5834, 0.1817, 0.8418], ["N", 0.9356, 0.3182, 0.8447], ["Zr", 0.1887, 0.1592, 0.8697], ["O", 0.0247, 0.5035, 0.9579], ["Sc", 0.6595, 0.1631, 0.6962], ["O", 0.3404, 0.8454, 0.9058], ["O", 0.1642, 0.5029, 0.9062], ["O", 0.3252, 0.9775, 0.782], ["O", 0.1653, 0.8423, 0.6742], ["O", 0.8212, 0.3405, 0.7267], ["O", 0.6607, 0.8516, 0.6732], ["O", 0.3187, 0.3456, 0.7298], ["O", 0.9521, 0.3169, 0.7831], ["O", 0.9705, 0.1626, 0.7277], ["O", 0.8309, 0.1664, 0.6744], ["O", 0.6617, 0.8476, 0.9583], ["Zr", 0.3586, 0.4835, 0.9339], ["O", 0.6745, 0.5019, 0.7331], ["Sc", 0.495, 0.8274, 0.6979], ["Sc", 0.5328, 0.0088, 0.8693], ["N", 0.3495, 0.9154, 0.8443], ["O", 0.665, 0.0068, 0.7264], ["O", 0.162, 0.9901, 0.7287], ["O", 0.9808, 0.7003, 0.8458], ["N", 0.1748, 0.3328, 0.9568], ["Sc", 0.3131, 0.7498, 0.8188], ["Sc", 0.171, 0.6649, 0.9331], ["Sc", 0.4893, 0.9825, 0.7596], ["O", 0.4902, 0.3435, 0.7837], ["O", 0.3131, 0.1412, 0.9587], ["O", 0.321, 0.1514, 0.6719], ["O", 0.8503, 0.8486, 0.7246], ["N", 0.6601, 0.5034, 0.8994], ["N", 0.3241, 0.827, 0.7284], ["Sc", 0.9867, 0.4971, 0.7612], ["O", 0.0058, 0.1166, 0.8454], ["N", 0.9871, 0.4974, 0.6756], ["Zr", 0.1645, 0.6688, 0.6987], ["O", 0.3835, 0.2528, 0.8469], ["Sc", 0.1508, 0.8324, 0.7606], ["Zr", 0.8582, 0.1442, 0.8729], ["Sc", 0.7743, 0.2953, 0.8173], ["O", 0.153, 0.3415, 0.6729], ["O", 0.1719, 0.8357, 0.9558], ["O", 0.5169, 0.159, 0.9009], ["O", 0.9966, 0.1524, 0.9062]]}, "definitions": "The barrier for holes is the channel's valence edge less the insulator's, and that for electrons is the insulator's conduction edge less the channel's. By our own rule, the glass's valence edge passes over one filled level for every 20 anions, which in oxides usually puts it 0.2 to 0.7 eV under the highest, and with nitrogen can put it further. Its conduction edge passes over up to as many empty levels that are spread over fewer than ten atoms.", "run_times": ["r²SCAN and HSE06 on the channel's crystal (4 atoms): 11 s on 16 vCPUs (Intel Xeon).", "melt, quench and vibrations of the glass with PET-MAD, 6 runs (100 atoms): 1,825 to 1,915 s each on 4 vCPUs (AMD EPYC).", "r²SCAN relaxation of the glass in the DFT code, 6 runs (100 atoms): 185 to 1,062 s each on 16 vCPUs (AMD EPYC, Intel Xeon).", "levels of the glass in the DFT code, once with HSE06 and twice with dielectric-dependent PBE0, 6 runs (100 atoms): 205 to 370 s each on 16 vCPUs (AMD EPYC, Intel Xeon).", "melt and quench of the insulator on the channel with PET-MAD, 10 runs (286 atoms): 1,325 to 2,930 s each on 16 vCPUs (AMD EPYC).", "r²SCAN relaxation of the stack in the DFT code, 10 runs (376 atoms): 359 to 1,018 s each on 16 vCPUs (AMD EPYC, Intel Xeon)."]}